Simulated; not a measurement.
{"formula": "SrNi4Zn8", "space_group": "I4/mmm", "property": "vacancy", "of": {"defect": "Sr vacancy", "charge": 0}, "method": {"name": "r²SCAN supercell, relaxed in a fixed cell", "program": "dft", "known_error": "In 25 pure metals the vacancy's energy was 0.3 eV from the measured one on average and up to 1.1 eV off; no alloy or metallic compound was checked, and of magnetic compounds only two oxides, whose O vacancies were 0.3 and 0.9 eV too high."}, "notes": ["It is in a supercell of 52 atoms that repeats every 10.0 Å.", "In the compound the chemical potential of Sr is at most its element's, and wherever it is lower, the vacancy costs less by as much."], "structure": {"cell": {"a": 8.599, "c": 5.01}, "sites": [["Sr", "2a", 0, 0, 0], ["Ni", "8f", 0.25, 0.25, 0.25], ["Zn", "8i", 0.3437, 0, 0], ["Zn", "8j", 0.2666, 0.5, 0]], "relaxed_in": "r²SCAN", "starting_structure": "a calculated one from the Alexandria database"}, "values": {"formation_energy_with_its_atom_put_in_its_element_eV": 1.2, "the_same_with_no_atom_moved_eV": 2.44, "element_as": "fcc Sr (space group Fm-3m, ferromagnetic in r²SCAN, unlike the real metal; the moments lower that metal by about 8 meV per Sr atom)", "change_of_net_moment_muB": 0.0}, "ground_state": {"method": "r²SCAN", "program": "dft", "energy_above_hull_meV_per_atom": 39, "magnetic_order": "none"}, "notes_on_the_results": {"notes": ["Relaxing moves the nearest atoms: 12 Zn by 0.01 to 0.80 Å inwards; 8 Ni by under 0.01 Å. The distances that shorten by 0.4 Å or more, to under 3.6 Å, are 4 Zn–Zn from 4.18 to 3.05 Å.", "A learned potential (PET-OMat) gave DFT its first guess, and found no other low minimum by pushing the atoms around this vacancy. From the undistorted crystal, DFT reached the same energy."]}, "run_times": {"this_property": ["The learned potential PET-OMat, relaxations of a supercell with a vacancy (51 atoms, 1 defect position): 31 s on 16 vCPUs (AMD EPYC).", "r²SCAN relaxation in a fixed cell, 3 runs (3×3×3 k-mesh): from 19 s (52 atoms, 4 steps) to 27 s (51 atoms, 8 steps) on 16 vCPUs, summing to 69 s.", "r²SCAN single point, 5 runs (51 atoms): from 24 s (3×3×3 k-mesh, spin-polarised) to 43 s (192 k-points) on 16 vCPUs, summing to 2.6 min.", "r²SCAN single point, 3 runs: from 8 s (13 atoms, 108 k-points) to 25 s (51 atoms, 3×3×3 k-mesh) on 4 vCPUs (AMD EPYC), summing to 56 s.", "Together these used 72 vCPU-minutes.", "Its runs, timed or not, include those on the perfect crystal, but not any shared ones behind its element's energy."]}}